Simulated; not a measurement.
{"formula": "RbAlAs2O7", "space_group": "P-1", "property": "band gap under pressure", "method": {"name": "r²SCAN, from cells of slightly less and more volume with the shape and atoms relaxed, at 0 K", "program": "dft", "known_error": "In our tests of r²SCAN on nine mostly stiff crystals without moments, the gap's dE/d ln V was on average 1.0 eV from the measured one and its dE/dP 7 meV per GPa, though a soft crystal's error per GPa can be many times that."}, "notes": ["The remaining notes are on the crystal's structure and ground state.", "The gap in r²SCAN is typically 20 to 30% too narrow, by our tests."], "values": {"gap_slope_with_pressure_meV_per_GPa": 58.4, "gap_slope_with_log_volume_eV": -3.23, "least_direct_gap_slope_with_log_volume_eV": -3.25, "hydrostatic_bulk_modulus_GPa": 55.4}, "structure": {"cell": {"a": 6.264, "b": 6.351, "c": 8.261, "alpha": 96.6, "beta": 103.98, "gamma": 102.7}, "sites": [["Rb", "1a", 0, 0, 0], ["Rb", "1b", 0, 0, 0.5], ["Al", "2i", 0.3762, 0.6859, 0.2288], ["As", "2i", 0.1766, 0.472, 0.8139], ["As", "2i", 0.4919, 0.2427, 0.3364], ["O", "2i", 0.0909, 0.677, 0.2712], ["O", "2i", 0.2258, 0.6457, 0.9922], ["O", "2i", 0.2238, 0.6381, 0.66], ["O", "2i", 0.3272, 0.3791, 0.2231], ["O", "2i", 0.3356, 0.2925, 0.8141], ["O", "2i", 0.4221, 0.9896, 0.2283], ["O", "2i", 0.4705, 0.2538, 0.5333]], "relaxed_in": "r²SCAN", "starting_structure": "a measured one from the Crystallography Open Database"}, "ground_state": {"method": "r²SCAN", "program": "dft", "energy_above_hull_meV_per_atom": 0, "band_gap_eV": 4.2, "magnetic_order": "none"}, "notes_on_the_results": {"notes": ["With 2% less and more volume (steps of 0.02 in ln V), and the shape and atoms relaxed, the pressure changes by +1.15 and −1.06 GPa, which is a bulk modulus of 55.4 GPa. Each 1% of volume changes a by 0.24%, b by 0.21% and c by 0.49%, and the angles too.", "The r²SCAN gap changes by +63 meV when squeezed and by −66 meV when stretched, so dE/d ln V is −3.23 eV and dE/dP is 58.4 meV per GPa.", "The least direct gap changes by +64 meV when squeezed and by −66 meV when stretched, so its dE/d ln V is −3.25 eV and its dE/dP is 58.7 meV per GPa."]}, "run_times": {"this_property": ["r²SCAN relaxation in a fixed cell, 9 runs (22 atoms, 120 k-points): from 20 s (2 steps) to 44 s (5 steps) on 16 vCPUs (AMD EPYC), summing to 5.2 min.", "r²SCAN single point with band energies, 3 runs (22 atoms): from 13 s (36 k-points, bands at 82 k-points) to 15 s (40 k-points, bands at 94 k-points) on 16 vCPUs (AMD EPYC), summing to 42 s.", "Together these used 94 vCPU-minutes."]}}